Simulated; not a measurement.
{"formula": "Ca2Ag3Au2", "space_group": "C2/m", "property": "Mössbauer parameters", "of": {"nucleus": "197Au"}, "method": {"name": "r²SCAN", "program": "dft", "known_error": "Those of linear gold(I) were 11 to 38% too small, and those of square-planar gold(III) up to 1.9 mm/s off, most of all where the measured one is near zero."}, "notes": ["Spin–orbit coupling is left out, which can move the gradients at and beside Au. In our tests it moved some heavy elements' by next to nothing, and Bi's in Bi₂Se₃ by over half.", "Where the asymmetry is near 1, the signs and Vzz's axis say little.", "The line was fitted to shifts from −1.47 to +2.45 mm/s, so one outside that range may be further off."], "structure": {"cell": {"a": 10.273, "b": 4.106, "c": 7.267, "beta": 95.61}, "sites": [["Ca", "4i", 0.3816, 0, 0.6745], ["Ag", "2a", 0, 0, 0], ["Ag", "4i", 0.3096, 0, 0.1088], ["Au", "4i", 0.0953, 0, 0.6486]], "relaxed_in": "r²SCAN", "starting_structure": "a calculated one from the Alexandria database"}, "values": {"sites": {"Au": {"isomer_shift_mm_per_s": null, "quadrupole_splitting_mm_per_s": -2.8, "Vzz_1e21_V_per_m2": -23.8, "asymmetry": 0.83, "Vzz_axis": "at 17° to its shortest bond (to Au)"}}}, "ground_state": {"method": "r²SCAN", "program": "dft", "energy_above_hull_meV_per_atom": 43, "magnetic_order": "none"}, "notes_on_the_results": {"notes": ["The parameters are for atoms at rest. Velocities are for the γ ray of 77.3 keV. The splitting has the sign of eQVzz, for the ground level's tabulated quadrupole moment Q of +547 mb (Stone, IAEA, INDC(NDS)-0833, 2021).", "At Au the isomer shift comes out as +5.50 mm/s.", "By Löwdin's projections in the DFT code, Au's d orbitals hold 9.72 electrons, and dxy + dx²−y² − (dxz + dyz)/2 − dz² is +0.01, with z along the axis of Vzz. These counts move charge from anions to cations, so they compare only between sites with like neighbours, and to about 0.03 electron. A positive imbalance makes Vzz more positive, but uneven p orbitals, which aren't counted, often outweigh it.", "The isomer shift is against a source in Pt, from the density at the nucleus by a straight line that is fitted to the measured shifts of 12 sites. It misses those by nearly a fifth of their range, so the shift isn't given as a value.", "The remaining notes are on the crystal's structure and ground state.", "Another structure of this formula, one from Alexandria in space group C2/m too but with its atoms arranged differently, lies 21 meV per atom below the crystal."]}, "run_times": {"this_property": ["r²SCAN single point with electric field gradients (7 atoms, 2,916 k-points): 44 s on 16 vCPUs (Intel Xeon).", "r²SCAN single point with electric field gradients on a coarser k-mesh as a check (7 atoms, 1,344 k-points): 98 s on 4 vCPUs (Intel Xeon).", "r²SCAN single point (7 atoms, 576 k-points): 61 s on 4 vCPUs (Intel Xeon).", "Together these used 22 vCPU-minutes."]}}